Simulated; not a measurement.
{"formula": "Ba5Ga2N4", "space_group": "Cmce", "property": "magnetic moments under pressure", "method": {"name": "r²SCAN+rVV10, from cells of slightly less and more volume with the shape and atoms relaxed, at 0 K", "program": "dft", "known_error": "In our tests of r²SCAN on three strongly magnetic metals, the net moment's fall with pressure was within 12% of the measured one in two of them, but three times too small in YFe₂, and in 29 crystals whose d ln m/d ln V was 1 or more, another meta-GGA found no magnetic order in half, and typically differed by a factor of two in the rest."}, "notes": ["The remaining notes are on the crystal's structure and ground state.", "r²SCAN+rVV10 can give a metal moments that are too large, or that the real one lacks, and can choose the wrong order."], "caution": "The crystal's structure or ground state is in some doubt; see the notes after the results.", "structure": {"cell": {"a": 5.569, "b": 12.04, "c": 16.102}, "sites": [["Ba", "4a", 0, 0, 0], ["Ba", "8f", 0, 0.102, 0.3259], ["Ba", "8f", 0, 0.2299, 0.5895], ["Ga", "8f", 0, 0.0993, 0.8153], ["N", "8f", 0, 0.0609, 0.1618], ["N", "8f", 0, 0.1931, 0.9134]], "relaxed_in": "r²SCAN+rVV10", "starting_structure": "a guess, made by putting other elements into another crystal's structure, and relaxing or resizing it with learned potentials"}, "values": {"log_moment_slope_with_log_volume": 0.52, "hydrostatic_bulk_modulus_GPa": 42.8}, "ground_state": {"method": "r²SCAN+rVV10", "program": "dft", "energy_above_hull_meV_per_atom": 76, "magnetic_order": "ferromagnetic", "kind_of_order_is_decided_in_this_method": false}, "notes_on_the_results": {"notes": ["With 2% less and more volume (steps of 0.02 in ln V), and the shape and atoms relaxed, in the same magnetic order, the pressure changes by +0.89 and −0.82 GPa, which is a bulk modulus of 42.8 GPa. Each 1% of volume changes a by 0.37%, b by 0.14% and c by 0.49%.", "The integral of the spin density's size, which is 0.06 μB per atom, changes by −0.79% when squeezed and by +1.30% when stretched, so d ln m/d ln V is 0.52. The net moment changes by −0.003 and +0.003 μB per formula unit.", "The remaining notes are on the crystal's structure and ground state.", "The magnetic order is undecided, since a rougher run with opposed spins, which are slight within the atomic spheres, ended near or below parallel spins and wasn't followed up."]}, "run_times": {"this_property": ["r²SCAN+rVV10 relaxation in a fixed cell, 6 runs (22 atoms, 160 k-points, spin-polarised): from 29 s (2 steps) to 3.8 min (5 steps) on 16 vCPUs, summing to 9.9 min."]}}